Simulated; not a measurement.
{"formula": "Zr3Co3Si", "space_group": "C2/m", "property": "relaxed structure and formation energy", "method": {"name": "r²SCAN", "program": "dft", "known_error": "On magnetic metals in our tests, it missed measured formation enthalpies by 0.08 eV per atom and volumes by 2% on average. Its competing phases and elements may have used any of our builds. Put on one zero, their energies agreed within 0.13 meV per atom in nine of ten, but about one magnetic run in fifty ended in another state."}, "notes": ["A learned potential took the relaxation's first steps, and DFT finished it. No distortion of lower symmetry was looked for, except any that an order of spins or orbitals brings, so the crystal may be unstable against one.", "The hull is built from a list of measured and predicted phases of these elements, in the same method. Most of those were relaxed by a learned potential and then loosely by DFT, which in a few left the potential's cell as it was.", "In our tests the cohesive energies of 22 transition metals missed by 0.4 eV per atom on average, and a compound carries its elements' errors in proportion.", "The states at the Fermi level are averaged over about 0.1 eV.", "A label such as Zr1 counts that element's sites, in the structure's order.", "The formation energy is relative to ω-Zr (lower in r²SCAN than its usual form), ferromagnetic fcc Co (lower in r²SCAN than its usual form) and diamond Si.", "Our list of phases has no other structure of this formula, so none was compared.", "r²SCAN puts the magnetic metals Cr, Fe and Co too low in energy beside many of their compounds, so one that has been made can seem unstable, most of all where that element is among its competing phases. In our tests, the formation energies of CoSb, Co₂P, Zr₂Co, HfCo₂, FeGe, FeSi and Cr₃Si lay about 0.1 to 0.2 eV per atom above measured ones, but those of Pt's alloys with Cr or Fe (CrPt₃, FePt, FePt₃ and Fe₃Pt) lay about as far below.", "r²SCAN can give a metal moments that are too large, or that the real one lacks, and can choose the wrong order."], "values": {"formation_energy_eV_per_atom": -0.405, "energy_above_hull_meV_per_atom": 125, "cohesive_energy_eV_per_atom": 5.54, "band_gap_eV": 0.0, "states_at_fermi_level_per_eV_per_atom": 0.6, "unenhanced_sommerfeld_coefficient_mJ_per_K2_per_mol_of_atoms": 1.42, "density_g_per_cm3": 7.13, "volume_Å3_per_atom": 15.93, "magnetic_order": "antiferromagnetic", "kind_of_order_is_decided_in_this_method": true, "net_moment_μB_per_formula_unit": 0.0, "dimensions_of_bonding": 3, "is_polar": false, "nearest_neighbours_Å": {"Co–Si": 2.3, "Zr–Co": 2.63}, "neighbours": {"Zr1": "6 Co (2 at 2.71, 2 at 2.81 and 2 at 2.83 Å), 3 Si at 2.76 Å and 5 Zr (2 at 3.30, 2 at 3.34 and 1 at 3.44 Å) [1 more Co at 3.33 Å]", "Zr2": "7 Co at 2.67 to 2.77 Å and 8 Zr at 3.30 to 3.43 Å", "Zr3": "5 Co (2 at 2.63, 1 at 2.71 and 2 at 2.81 Å), 2 Si at 2.78 Å and 7 Zr at 3.30 to 3.41 Å", "Co1": "3 Si (2 at 2.30 and 1 at 2.42 Å), 2 Co at 2.73 Å and 4 Zr (2 at 2.81 and 2 at 2.83 Å)", "Co2": "7 Zr at 2.63 to 2.77 Å and 2 Co at 2.63 and 2.72 Å", "Co3": "1 Si at 2.41 Å, 7 Zr (3 at 2.71, 2 at 2.74 and 2 at 2.81 Å) and 1 Co at 2.72 Å", "Si": "4 Co (2 at 2.30, 1 at 2.41 and 1 at 2.42 Å) and 5 Zr (3 at 2.76 and 2 at 2.78 Å)"}, "shortest_distances_of_other_pairs_Å": {"Si–Si": 3.3}, "lowest_mixture_of_other_formulas": [{"formula": "ZrCo", "space_group": "Pm-3m", "share_of_atoms": 0.571, "formation_energy_eV_per_atom": -0.318, "structure_is_from": "the Materials Project"}, {"formula": "ZrCoSi", "space_group": "Pnma", "share_of_atoms": 0.429, "formation_energy_eV_per_atom": -0.814, "structure_is_from": "the Materials Project"}], "energy_above_that_mixture_meV_per_atom": 125}, "structure": {"cell": {"a": 9.945, "b": 3.296, "c": 14.219, "beta": 106.88}, "sites": [["Zr", "4i", -0.0065, 0, 0.3779], ["Zr", "4i", 0.108, 0, 0.9254], ["Zr", "4i", 0.232, 0, 0.2187], ["Co", "4i", 0.3415, 0, 0.4724], ["Co", "4i", 0.3848, 0, 0.9257], ["Co", "4i", 0.4909, 0, 0.7695], ["Si", "4i", 0.2867, 0, 0.6277]], "relaxed_in": "r²SCAN", "before_relaxation": {"source": "a calculated one from the Alexandria database", "space_group": "C2/m", "cell": {"a": 9.624, "b": 3.576, "c": 13.625, "beta": 108.03}, "sites": [["Zr", "4i", 0.0091, 0, 0.3793], ["Zr", "4i", 0.1102, 0, 0.9259], ["Zr", "4i", 0.2405, 0, 0.2218], ["Co", "4i", 0.3443, 0, 0.4685], ["Co", "4i", 0.388, 0, 0.926], ["Co", "4i", 0.4792, 0, 0.7745], ["Si", "4i", 0.2748, 0, 0.6204]]}}, "run_times": {"relaxation_and_ground_state": ["The learned potential PET-OMat, first guess at the structure, which DFT may not use (14 atoms): 10 s on 4 vCPUs (AMD EPYC).", "r²SCAN single point (14 atoms, 54 k-points, spin-polarised): 8.7 min on 4 vCPUs (Intel Xeon).", "r²SCAN single point, 2 runs (spin-polarised, light settings): 2.2 min (14 atoms, 144 k-points) and 2.4 min (28 atoms, 72 k-points) on 16 vCPUs.", "r²SCAN relaxation, 8 runs (spin-polarised): from 26 s (14 atoms, 216 k-points, 2 steps) to 14 min (28 atoms, 96 k-points, 19 steps) on 16 vCPUs, summing to 34 min.", "r²SCAN single point (14 atoms, 144 k-points, light settings): 42 s on 4 vCPUs (Intel Xeon).", "r²SCAN single point, 58 runs (spin-polarised): from 9 s (14 atoms, 144 k-points, light settings) to 2.3 min (28 atoms, 300 k-points) on 16 vCPUs, summing to 31 min.", "r²SCAN single point with band energies (28 atoms, 300 k-points, bands at 162 k-points, spin-polarised): 3.6 min on 16 vCPUs (Intel Xeon).", "Together these used 20 vCPU-hours."]}}